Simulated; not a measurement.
{"formula": "Pb(SeO3)2", "space_group": "P2_1/c", "property": "refractive index and optical absorption", "method": {"name": "r²SCAN by independent particles, moved to HSE06's gap, without excitons, local fields, phonons or spin–orbit coupling", "program": "dft", "known_error": "In our tests on 54 crystals with direct gaps over 1.2 eV, it missed the refractive index measured below the gap by 3% on average, while Abbe numbers were about a quarter too high, and absorption near the edge was often only half the measured."}, "notes": ["Local fields, which are strong in a molecule or a molecular ion, would lower the index most along its bonds, and can halve the birefringence. If p, d or f levels of Pb form a band edge, spin–orbit coupling mixes them, which can brighten a weak or forbidden transition, though not one that parity forbids.", "The onsets share the error of HSE06's gap. In our tests on 150 semiconductors to which it gave 1 to 4 eV, HSE06 missed the measured gap by 0.3 eV on average, and was up to about 1 eV too narrow in ionic ones.", "Coordinates of k are in the reciprocal axes of the conventional cell.", "The remaining notes are on the crystal's structure and ground state.", "The gap in r²SCAN is typically 20 to 30% too narrow, by our tests."], "structure": {"cell": {"a": 4.866, "b": 8.874, "c": 7.18, "beta": 110.12}, "sites": [["Pb", "2a", 0, 0, 0], ["Se", "4e", 0.363, 0.1537, 0.6893], ["O", "4e", 0.0824, 0.062, 0.7308], ["O", "4e", 0.276, 0.1618, 0.2086], ["O", "4e", 0.3685, 0.6526, 0.58]], "relaxed_in": "r²SCAN", "starting_structure": "a calculated one from the Materials Project"}, "values": {"refractive_index_at_long_wavelengths": 2.0, "electronic_permittivity": 4.0, "refractive_index_at_589_nm": 2.1, "refractive_index_at_589_nm_by_polarisation": {"at 4° from c": 2.01, "along b": 2.12, "nearly perpendicular to the bc plane": 2.15}, "birefringence_at_long_wavelengths": 0.13, "birefringence_at_589_nm": 0.135, "abbe_number": 12, "onset_of_direct_absorption_at_1_per_μm_eV": 3.13, "onset_above_band_gap_eV": 0.44, "onset_of_direct_absorption_at_10_per_μm_eV": 3.45, "direct_absorption_at_589_nm_per_μm": 0, "efficiency_of_an_ideal_solar_cell_0.5_μm_thick_by_direct_absorption_percent": 2.9}, "ground_state": {"method": "r²SCAN", "program": "dft", "energy_above_hull_meV_per_atom": 94, "magnetic_order": "none"}, "notes_on_the_results": {"notes": ["Every transition is moved up by 0.84 eV, which makes the least direct gap 3.01 eV, as in HSE06. The band gap in HSE06 is 2.69 eV, and without phonons nothing is absorbed between the two.", "The transition across r²SCAN's least direct gap, at a point near k = (0.19, 0, −0.37), is weak: its Kane energy 2|p|²/m is 0.04 eV, as a mean over polarisations. The first transition at that point whose mean Kane energy is 1 eV or more lies 2.53 eV higher.", "The polarisations' onsets lie close together: their spread, from where one reaches 1 per μm to where all do, is 0.08 eV.", "Up to 10 eV, the mean ε₂, smoothed, has peaks of 3.3 at 4.2 eV, 3.3 at 7.3 eV and 4.1 at 8.3 eV.", "Sunlight (AM1.5G) offers 4.1 mA/cm² above the band gap of 2.69 eV, of which a film 500 nm thick on a mirror, with no reflection at its front, absorbs 1.3 by direct transitions. With only the radiative loss of a perfect absorber with that gap, a film's efficiency would be 2.9%. With so indirect a gap a real film also absorbs with a phonon's help, as silicon does, and could be far more efficient."]}, "run_times": {"this_property": ["HSE06 single point with band energies (18 atoms, 40 k-points, bands at 7 k-points): 38 s on 16 vCPUs (AMD EPYC).", "r²SCAN single point with independent-particle optics, 2 runs (18 atoms, 60 k-points): 24 s (1 k-point for the optics, 28 empty bands) and 10 min (60 empty bands) on 4 vCPUs (AMD EPYC).", "Together these used 53 vCPU-minutes."]}}